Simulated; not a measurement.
{"formula": "RaFe2OS2", "space_group": "Pmmn", "property": "refractive index and optical absorption", "method": {"name": "r²SCAN by independent particles, moved to HSE06's gap, without excitons, local fields, phonons or spin–orbit coupling", "program": "dft", "known_error": "We have no test on magnets, and in our tests on 54 other crystals with direct gaps over 1.2 eV, it missed the refractive index measured below the gap by 3% on average."}, "notes": ["The onsets share the error of HSE06's gap. In our tests on 44 magnetic insulators of 3d metals, HSE06 missed the measured gap, mostly an edge of absorption, by 0.7 eV on average, and was usually too wide.", "Coordinates of k are in the reciprocal axes of the conventional cell.", "The remaining notes are on the crystal's structure and ground state.", "Nearly all the compounds of Ra from which the hull is built are copies of like elements' compounds, so a missing competing phase is likelier than usual.", "r²SCAN can choose the wrong magnetic order, or give one to a crystal that really has none.", "r²SCAN puts the magnetic metals Cr, Fe and Co too low in energy beside many of their compounds, so this crystal's energy above the hull may be too high."], "caution": "Some of these results are doubtful; see the notes after them.", "values": {"refractive_index_at_long_wavelengths": 2.22, "electronic_permittivity": 4.92, "refractive_index_at_589_nm": 2.33, "refractive_index_at_589_nm_by_polarisation": {"along a": 2.44, "along b": 2.28, "along c": 2.26}, "birefringence_at_long_wavelengths": 0.13, "birefringence_at_589_nm": 0.183, "abbe_number": 13, "onset_of_direct_absorption_at_1_per_μm_eV": 3.09, "onset_above_band_gap_eV": 0.12, "onset_of_direct_absorption_at_10_per_μm_eV": 3.3, "direct_absorption_at_589_nm_per_μm": 0, "efficiency_of_an_ideal_solar_cell_0.5_μm_thick_by_direct_absorption_percent": 3.5}, "structure": {"origin_choice": 2, "cell": {"a": 4.057, "b": 9.608, "c": 6.614}, "sites": [["Ra", "2a", 0.25, 0.25, 0.0339], ["Fe", "4e", 0.25, 0.5848, 0.3875], ["O", "2b", 0.25, 0.75, 0.2423], ["S", "4e", 0.25, 0.53, 0.7268]], "relaxed_in": "r²SCAN", "starting_structure": "a guess, made by putting other elements into another crystal's structure, with its cell estimated from like compounds, by learned potentials and a fit to DFT's volumes"}, "ground_state": {"method": "r²SCAN", "program": "dft", "energy_above_hull_meV_per_atom": 41, "magnetic_order": "antiferromagnetic"}, "notes_on_the_results": {"notes": ["Every transition is moved up by 1.89 eV, which makes the least direct gap 3.05 eV, as in HSE06. The band gap in HSE06 is 2.97 eV, and without phonons nothing is absorbed between the two.", "The transition across r²SCAN's least direct gap, at a point near k = (0.14, 0, 0), is forbidden or nearly so: its Kane energy 2|p|²/m is under 0.01 eV. No transition at that point up to 3.0 eV higher has a mean Kane energy of 1 eV.", "The polarisations' onsets lie close together: their spread, from where one reaches 1 per μm to where all do, is 0.04 eV.", "Up to 10 eV, the mean ε₂, smoothed by 0.1 eV, has peaks of 2.7 at 3.5 eV, 5.5 at 5.1 eV and 5.5 at 7.5 eV.", "Sunlight (AM1.5G) offers 2.0 mA/cm² above the band gap of 2.97 eV, of which a film 500 nm thick on a mirror, with no reflection at its front, absorbs 1.4 by direct transitions. With only the radiative loss of a perfect absorber with that gap, a film's efficiency would be 3.5%. That is as uncertain as the absorption near the edge.", "The shift exceeds the gap that it corrects, so the strength of the absorption near the edge is uncertain. Where that absorption is strong, the index is uncertain too, even at long wavelengths. In a magnet one shift for all transitions is crude, and those within an ion's own shell, which colour many such crystals, are missing.", "The remaining notes are on the crystal's structure and ground state.", "Without a U, the gap in r²SCAN of a compound with moments on an open d shell can be several times too narrow."]}, "run_times": {"this_property": ["HSE06 single point with band energies (12 atoms, 32 k-points, bands at 3 k-points, spin-polarised): 57 s on 32 vCPUs (Intel Xeon).", "r²SCAN single point with independent-particle optics, 2 runs (12 atoms, 192 k-points, spin-polarised): 2.7 min (1 k-point for the optics, 48 empty bands) and 15 min (80 empty bands, k·p interpolation between the k-points) on 16 vCPUs (Intel Xeon).", "Together these used 5.1 vCPU-hours."]}}